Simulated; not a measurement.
{"formula": "C14H18N2OS", "space_group": "P-1", "property": "relaxed structure and formation energy", "method": {"name": "r²SCAN+rVV10", "program": "dft", "known_error": "On molecular and organic crystals with hydrogen in our tests, none with a Hubbard U, it put 14 formation energies 0.1 eV per atom below their measured enthalpies, and made volumes 5% too small, on average. Its competing phases and elements may have used any of our builds. Put on one zero, their energies agreed within 0.13 meV per atom in nine of ten, but about one magnetic run in fifty ended in another state."}, "notes": ["The hull is built from a list of measured and predicted phases of these elements, in the same method. Most of those were relaxed by a learned potential and then loosely by DFT, which in a few left the potential's cell as it was.", "The formation energy leaves out zero-point energy, which matters with so much hydrogen, and in our tests those of compounds rich in N–H bonds lay 0.06 to 0.19 eV per atom below their measured enthalpies.", "The cohesive energy is relative to free atoms, and not to free molecules.", "An organic compound can lie far above the hull and still keep, since its bonds change only over high barriers.", "The groups are judged by their atoms' distances, and leave out bonds to metals.", "A label such as C1 counts that element's sites, in the structure's order.", "The formation energy is relative to graphite, H₂ molecules, O₂ molecules, N₂ molecules and orthorhombic S₈.", "Our list of phases has no other structure of this formula, so none was compared.", "In a crystal of molecules, the gap in r²SCAN+rVV10 was typically 35 to 45% narrower than by G₀W₀ in our tests."], "structure": {"cell": {"a": 8.613, "b": 9.254, "c": 10.414, "alpha": 65.94, "beta": 78.52, "gamma": 64.09}, "sites": [["C", "2i", 0.0363, 0.4644, 0.3127], ["C", "2i", 0.0367, 0.9353, 0.7046], ["C", "2i", 0.0971, 0.2907, 0.4269], ["C", "2i", 0.1065, 0.7095, 0.1646], ["C", "2i", 0.1236, 0.4538, 0.7366], ["C", "2i", 0.1898, 0.2774, 0.8473], ["C", "2i", 0.2336, 0.2832, 0.9803], ["C", "2i", 0.3208, 0.7694, 0.6443], ["C", "2i", 0.3353, 0.4424, 0.2922], ["C", "2i", 0.352, 0.1548, 0.7948], ["C", "2i", 0.3808, 0.7287, 0.7748], ["C", "2i", 0.3962, 0.4048, 0.4208], ["C", "2i", 0.4324, 0.7012, 0.5469], ["C", "2i", 0.4468, 0.3766, 0.195], ["H", "2i", -0.0041, 0.2422, 0.4547], ["H", "2i", 0.0282, 0.8282, 0.7994], ["H", "2i", 0.0871, 0.9886, 0.3462], ["H", "2i", 0.089, 0.0847, 0.9505], ["H", "2i", 0.0746, 0.0162, 0.7335], ["H", "2i", 0.1221, 0.3709, 0.0205], ["H", "2i", 0.1286, 0.298, 0.5202], ["H", "2i", 0.2125, 0.5175, 0.6954], ["H", "2i", 0.2135, 0.1982, 0.3954], ["H", "2i", 0.2769, 0.1547, 0.0627], ["H", "2i", 0.3385, 0.3274, 0.9545], ["H", "2i", 0.2972, 0.7781, 0.853], ["H", "2i", 0.3087, 0.4578, 0.4958], ["H", "2i", 0.3272, 0.1475, 0.6994], ["H", "2i", 0.3829, 0.7323, 0.4468], ["H", "2i", 0.3952, 0.0251, 0.8754], ["H", "2i", 0.3993, 0.4094, 0.0938], ["H", "2i", 0.4558, 0.1999, 0.7729], ["O", "2i", 0.1558, 0.873, 0.6038], ["N", "2i", 0.0547, 0.2095, 0.8807], ["N", "2i", 0.156, 0.544, 0.2601], ["S", "2i", 0.2444, 0.8105, 0.1092]], "relaxed_in": "r²SCAN+rVV10", "before_relaxation": {"source": "a measured one from the Crystallography Open Database", "space_group": "P-1", "cell": {"a": 8.729, "b": 9.683, "c": 10.503, "alpha": 64.58, "beta": 78.69, "gamma": 63.89}, "sites": [["C", "2i", 0.038, 0.4701, 0.3058], ["C", "2i", 0.0469, 0.9355, 0.7023], ["C", "2i", 0.1023, 0.2961, 0.4119], ["C", "2i", 0.1039, 0.7127, 0.165], ["C", "2i", 0.1222, 0.4439, 0.74], ["C", "2i", 0.1891, 0.2718, 0.8492], ["C", "2i", 0.2251, 0.2715, 0.9858], ["C", "2i", 0.3253, 0.7611, 0.6506], ["C", "2i", 0.3364, 0.4476, 0.2842], ["C", "2i", 0.3518, 0.1569, 0.8008], ["C", "2i", 0.3881, 0.723, 0.778], ["C", "2i", 0.4003, 0.4127, 0.4098], ["C", "2i", 0.4307, 0.6927, 0.5571], ["C", "2i", 0.4418, 0.3823, 0.1912], ["H", "2i", 0.0126, 0.2539, 0.4351], ["H", "2i", 0.0387, 0.8455, 0.7907], ["H", "2i", 0.0662, 0.9934, 0.3403], ["H", "2i", 0.0894, 0.0977, 0.9262], ["H", "2i", 0.09, 0.0024, 0.7216], ["H", "2i", 0.1213, 0.3453, 0.0177], ["H", "2i", 0.1347, 0.2936, 0.4973], ["H", "2i", 0.1994, 0.4969, 0.6997], ["H", "2i", 0.202, 0.2258, 0.3735], ["H", "2i", 0.2614, 0.1577, 0.0583], ["H", "2i", 0.3158, 0.3112, 0.9693], ["H", "2i", 0.316, 0.7683, 0.8432], ["H", "2i", 0.3283, 0.4609, 0.4733], ["H", "2i", 0.3295, 0.155, 0.7137], ["H", "2i", 0.3869, 0.7183, 0.4701], ["H", "2i", 0.389, 0.0437, 0.8741], ["H", "2i", 0.3976, 0.4096, 0.1037], ["H", "2i", 0.4414, 0.1981, 0.7832], ["O", "2i", 0.1605, 0.8655, 0.6079], ["N", "2i", 0.0568, 0.2056, 0.8762], ["N", "2i", 0.1569, 0.5485, 0.2528], ["S", "2i", 0.2401, 0.8104, 0.1118]]}}, "values": {"formation_energy_eV_per_atom": -0.106, "energy_above_hull_meV_per_atom": 169, "cohesive_energy_eV_per_atom": 4.7, "band_gap_eV": 3.42, "gap_is_direct": false, "least_direct_gap_eV": 3.51, "density_g_per_cm3": 1.28, "volume_Å3_per_atom": 9.47, "magnetic_order": "none", "covalent_groups_of_non_metals_per_formula_unit": {"C14H18N2OS": 1}, "dimensions_of_bonding": 0, "is_polar": false, "nearest_neighbours_Å": {"H–N": 1.03, "C–H": 1.08, "C–N": 1.33, "C–C": 1.34, "C–O": 1.35, "C–S": 1.7}, "neighbours": {"C1 and C9": "2 C at 1.34 to 1.49 Å and 1 N at 1.42 to 1.44 Å", "C2": "3 H at 1.09 Å and 1 O at 1.43 Å", "C3, C7 and C10": "3 H at 1.09 Å and 1 C at 1.49 to 1.53 Å", "C4": "2 N at 1.33 and 1.37 Å (118° apart) and 1 S at 1.70 Å", "C5, C11, C12, C13 and C14": "1 H at 1.08 Å and 2 C at 1.34 to 1.49 Å (C–C–C 119 to 124°)", "C6": "1 N at 1.47 Å and 3 C (1 at 1.49 and 2 at 1.53 Å)", "C8": "1 O at 1.35 Å and 2 C at 1.40 Å", "H1, H2, H3, H5, H6, H7, H8, H9, H10, H11, H12, H13, H14, H15, H16, H17 and H18": "1 C at 1.08 to 1.09 Å", "H4": "1 N at 1.03 Å, facing 1 S at 2.34 Å (N–H···S 163°)", "O": "2 C at 1.35 and 1.43 Å (117° apart)", "N1": "1 H at 1.03 Å and 2 C at 1.33 and 1.47 Å (C–N–C 128°)", "N2": "3 C (1 at 1.37, 1 at 1.42 and 1 at 1.44 Å)", "S": "1 C at 1.70 Å"}, "lowest_mixture_of_other_formulas": [{"formula": "C", "share_of_atoms": 0.333}, {"formula": "(NH4)2S", "space_group": "Fm-3m", "share_of_atoms": 0.306, "formation_energy_eV_per_atom": -0.377, "structure_is_from": "OQMD"}, {"formula": "CH4", "space_group": "I-43m", "share_of_atoms": 0.278, "formation_energy_eV_per_atom": -0.258, "structure_is_from": "the Materials Project"}, {"formula": "H2O", "space_group": "R-3", "share_of_atoms": 0.083, "formation_energy_eV_per_atom": -1.067, "structure_is_from": "the Materials Project"}], "energy_above_that_mixture_meV_per_atom": 169}, "measured": ["Measured at 130 K: a = 8.729 Å, b = 9.683 Å, c = 10.503 Å, α = 64.58°, β = 78.69° and γ = 63.89° (Saeed et al., CrystEngComm, 2017; COD 7227680). The relaxed volume is 5.3% smaller. In the measured cell, the relaxed fractional coordinates put every atom but H within 0.15 Å of its measured place, and every H within 0.29 Å. A measured place of H is often rough, above all where it was found with X-rays, which hardly see H and put it too near the atom that it is bonded to."], "notes_on_the_results": {"notes": ["DFT reaches this structure both by itself and after a learned potential has taken the relaxation's first steps. No distortion of lower symmetry was looked for, except any that an order of spins or orbitals brings, so the crystal may be unstable against one.", "Its volume ends 5% smaller than in the measured structure from which it began. The calculation leaves out thermal and zero-point expansion.", "The strongest bonds, judged by their lengths, form separate C₁₄H₁₈ON₂S groups, and the shortest contact between those is H–H at 2.12 Å. Between atoms other than H it is O–O at 3.17 Å.", "No moments survive from a start with parallel spins.", "The band gap is indirect, from the zone-boundary point k = (0, 0.5, 0.5) to Γ. The least direct gap lies at a point near k = (0.05, 0.25, 0.17). Here k is in the reciprocal axes of the conventional cell."]}, "run_times": {"relaxation_and_ground_state": ["The learned potential PET-MAD, first guess at the structure, which DFT may not use (72 atoms): 47 s on 4 vCPUs (AMD EPYC).", "r²SCAN+rVV10 single point, 2 runs (72 atoms, 18 k-points, spin-polarised): 36 to 46 s each on 16 vCPUs (Intel Xeon).", "r²SCAN+rVV10 relaxation, 4 runs (72 atoms): from 14 s (12 k-points, 7 steps) to 33 s (18 k-points, 14 steps) on 16 vCPUs, summing to 95 s.", "r²SCAN+rVV10 single point with band energies, 3 runs (72 atoms, 18 k-points): from 14 s (bands at 44 k-points) to 54 s (bands at 97 k-points) on 16 vCPUs, summing to 1.9 min.", "Together these used 81 vCPU-minutes."]}}